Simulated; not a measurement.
{"material": "amorphous Ge₂₁Se₇₉", "nominal_atomic_percent": {"Ge": 21.0, "Se": 79.0}, "how_its_cells_were_made": "A learned potential (a NEP) cooled 6 melts of about 100 atoms (starting temperature 1200 K) at 0.7 K/ps, under 0.3 GPa, and another, PET-MAD, annealed them. VASP, in r²SCAN+rVV10 without spin, then relaxed each glass's atoms and volume at 0 K. The melts were cooled under a load, which was chosen to bring six trial glasses near their measured densities. So fast a quench leaves more disorder than a real glass has, and the composition may really crystallise or unmix.", "cell": "Number 1 of 6. One cell's values scatter about the glass's.", "atoms_in_the_cell": {"Ge": 21, "Se": 79}, "structure": {"method": "A learned potential's quench, last relaxed in r²SCAN+rVV10 by our DFT code.", "cubic_cell_side_angstrom": 14.672, "positions_angstrom": {"Ge": [[12.91, 8.92, 5.92], [7.75, 6.79, 8.6], [2.65, 11.26, 8.43], [9.44, 12.23, 2.45], [12.44, 8.92, 12.91], [6.47, 13.54, 3.4], [9.36, 3.79, 10.27], [7.44, 4.61, 1.18], [7.55, 6.98, 5.62], [1.02, 2.94, 12.09], [12.61, 11.5, 0.81], [1.11, 13.13, 0.58], [0.8, 3.08, 5.61], [7.51, 13.83, 14.59], [14.45, 11.5, 6.52], [12.51, 5.45, 5.6], [14.51, 0.23, 5.8], [5.18, 7.38, 0.41], [9.36, 4.45, 3.9], [5.16, 13.02, 6.7], [3.09, 0.27, 13.2]], "Se": [[11.02, 3.59, 5.32], [14.19, 1.82, 4.06], [9.08, 0.95, 0.23], [5.0, 14.61, 4.91], [0.6, 9.3, 6.12], [1.91, 8.05, 1.4], [0.62, 12.5, 8.49], [4.03, 7.21, 6.23], [9.34, 6.8, 4.11], [8.68, 11.78, 0.25], [8.3, 8.61, 7.19], [7.18, 5.11, 7.05], [11.88, 7.16, 7.12], [11.14, 3.05, 8.81], [7.88, 12.84, 9.07], [13.39, 6.42, 3.58], [2.63, 1.5, 0.56], [5.16, 7.03, 12.74], [9.72, 4.09, 1.6], [1.52, 1.31, 7.04], [4.38, 14.23, 8.57], [7.41, 3.22, 4.56], [10.26, 1.23, 12.88], [11.56, 9.45, 0.4], [12.58, 1.85, 10.18], [7.19, 2.88, 9.9], [7.35, 12.08, 6.93], [6.37, 11.17, 3.86], [1.12, 10.28, 12.64], [2.98, 9.52, 11.45], [7.68, 1.71, 7.91], [10.15, 3.56, 12.5], [2.25, 9.06, 9.26], [11.76, 12.31, 2.86], [6.08, 3.29, 2.6], [13.94, 14.54, 14.66], [12.57, 14.34, 9.18], [2.8, 12.65, 13.62], [0.02, 8.19, 12.85], [2.29, 14.44, 2.16], [12.56, 12.96, 13.61], [12.46, 8.57, 3.61], [4.82, 9.73, 0.52], [8.71, 14.27, 3.42], [3.04, 3.88, 12.98], [6.59, 3.8, 13.82], [7.1, 5.71, 12.56], [12.11, 11.02, 6.66], [14.35, 5.26, 14.34], [3.3, 9.69, 2.32], [9.61, 6.15, 9.91], [0.35, 12.88, 4.67], [8.19, 9.47, 11.81], [0.23, 11.08, 1.36], [12.18, 6.0, 14.62], [5.56, 14.0, 1.27], [7.28, 6.97, 1.39], [3.72, 11.14, 6.32], [6.52, 9.73, 10.23], [2.31, 5.56, 10.03], [5.77, 7.56, 9.65], [5.26, 0.79, 12.25], [2.21, 6.48, 5.04], [4.08, 12.37, 9.98], [3.91, 4.07, 10.78], [11.32, 6.86, 12.58], [3.42, 6.25, 1.57], [14.19, 4.52, 6.97], [14.04, 2.97, 13.8], [9.17, 0.07, 8.6], [6.56, 13.53, 12.41], [5.59, 7.6, 4.45], [12.35, 0.03, 6.91], [11.77, 10.65, 11.36], [0.43, 4.11, 10.09], [10.11, 9.39, 10.34], [8.64, 10.53, 3.9], [2.51, 4.2, 4.41], [1.5, 0.71, 11.46]]}}, "density": {"method": "The volume that VASP's r²SCAN+rVV10 gave after the learned potential's quench.", "known_error": "It was about 4% under the measured density in 32 chalcogenide glasses and films.", "g_per_cm3": 4.08}, "thermal_conductivity": {"method": "Calculated by the harmonic theory of Allen and Feldman, in r²SCAN+rVV10 without spin, by our plane-wave PAW DFT code. That relaxed the cell's atoms again at its volume, to 0.003 eV/Å, and found its force constants by perturbation theory, at 300 eV and Γ. They were interpolated to 4×4×4 wavevectors, with the long-ranged forces of the Born charges. A mode's diffusivity sums its couplings to the others by the heat flux, and we gave that sum's delta function a Gaussian's standard deviation of 0.39 meV, which is four spacings of the lower half of the modes. The modes have Bose–Einstein statistics, and the structure is frozen at every temperature. Anharmonicity, the long free paths of sound waves, any electrons' heat and a film's interfaces are left out.", "known_error": "It usually reads low, and it failed its check on changes. For about 35 chalcogenide glasses and films at room temperature, it gave a median of about 0.75 of the measured value, and 0.6 to 1.15 for eight in ten. Most bulk selenides read about 0.7, as did Ge₂Sb₂Te₅, the best-measured film, while one laboratory's films and two Te-rich glasses mostly read high. It followed the changes among bulk Ge–Ga–Se glasses, but among like tellurides it did worse than assuming none. Other temperatures are unchecked, and many such glasses soften or crystallise below 600 K.", "at_300_k_w_per_m_k": 0.123, "along_x_y_and_z_at_300_k_w_per_m_k": [0.133, 0.126, 0.109], "by_temperature_w_per_m_k": {"100 K": 0.11, "150 K": 0.117, "200 K": 0.12, "250 K": 0.122, "300 K": 0.123, "400 K": 0.124, "500 K": 0.124, "600 K": 0.125}}, "dielectric_response": {"method": "Perturbation theory in r²SCAN+rVV10 by our DFT code, on one shifted k-point, with the ions' part from the harmonic modes at Γ. One soft mode can dominate that part in a cell.", "known_error": "These weren't checked against measurements, and defect levels in a quenched cell's gap can inflate them. In 99 chalcogenide cells the electronic constant was a median 6% above that of a method in VASP, and the static one 9%.", "electronic_dielectric_constant": 6.01, "static_dielectric_constant": 7.48, "mean_born_charges_e": {"Ge": 2.29, "Se": -0.61}}, "run_times": ["r²SCAN+rVV10 relaxation, perturbation theory with a field and Allen–Feldman sums in our DFT code (100 atoms): 1,407 s on 16 vCPUs (AMD EPYC)."]}